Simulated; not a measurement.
{"material": "AlN with Sr on 4.17% of the cation sites and Sn on 4.17% of the cation sites, stress-free", "wanted": "its permittivity, stiffness and piezoelectric constants", "series": ["AlN with 2 X on cation sites and 2 Sn on cation sites, in a cell of 48 formula units, stress-free: the element X changes", "AlN with 2 Sr on cation sites and 2 X on cation sites, in a cell of 48 formula units, stress-free: the element X changes", "AlN with n Sr on cation sites and n Sn on cation sites, in a cell of 48 formula units, stress-free: the number n changes"], "method": "Plane-wave PAW DFT in our DFT code, at 0 K, in a neutral periodic cell of 48 formula units, Al44Sr2Sn2N48, with a smooth cutoff centred at 570 eV (510 in HSE06). Structures were searched with the learned potential PET-MAD, and relaxed on the forces of r²SCAN+rVV10. The cations are in one fixed quasi-random arrangement. The cell's a and c are relaxed, and it keeps its hexagonal shape. Values in r²SCAN, PBEsol, LDA and HSE06 are each relaxed again in that functional, on its own lattice. Gaps are between the last filled and the first empty level on four k-points that include Γ, after a search for lower electronic states. Optical permittivities and Born charges are by perturbation theory, on k-points that our DFT code refines. The ions' harmonic response, the stiffness and the Berry phases are by finite differences on the k-point (¼, ¼, ¼), and in HSE06 on those four points.", "definitions": "Permittivities are relative and at fixed strain, stiffnesses are at fixed field, and piezoelectric constants are the proper ones. All are those of one domain, with no part from moving walls, hopping defects or a change of phase. Axis 3 is c, from a cation to the anion that it bonds along c, and the tensors are averaged about it. d33f = e33/C33 and e31f = e31 − e33·C13/C33 are a clamped film's, kt² = e33²/(e33² + ε₀·ε33·C33), and the sound speed is the longitudinal one at open circuit. The effective polar frequency is that at which one vibration with all the Born charges' strength would give the ions' part of the permittivity. The shifts are means along axis 3, for a field or a strain along it, and linearity is tested only there. Coordinations are Hoppe's effective ones.", "known_errors": ["Mean errors of r²SCAN+rVV10 against measurements at room temperature, with marks that were set beforehand: undoped wurtzites' stiffness, 5% on 15 values (mark 10%); undoped wurtzites' piezoelectric constants, 17% on 6 values (mark 20%); undoped wurtzites' static permittivity, 8% on 5 values (mark 15%); AlScN's stiffness, 5% on 14 values (mark 10%) and 8% on 6 changes with doping (mark 50%); AlScN's piezoelectric constants e, 10% on 11 values (mark 20%) and 22% on 2 changes with doping (mark 50%); AlScN's piezoelectric constants d, 13% on 7 values (mark 30%); d33 in wurtzite alloys other than AlScN, 57% on 4 values (mark 30%), which misses; their gain in d33, 37% on 6 changes with doping (mark 50%); AlN alloys' coupling, 36% on 7 values (mark 30%) and 65% on 2 changes with doping (mark 50%), which misses; AlN alloys' sound speed, 6% on 5 values (mark 7%) and 20% on 3 changes with doping (mark 50%); AlN alloys' static permittivity, 19% on 8 values (mark 20%); wurtzites' optical permittivity, 12% on 11 values (mark 10%) and 37% on 5 changes with doping (mark 50%), which misses.", "For AlN and its alloys alone, the sizes were off by these amounts: static permittivity −35 to +15% (9 values); constants e −13 to +24% (14 values); constants d −22 to +28% (9 values); coupling −4 to +94% (7 values); stiffness −16 to +14% (19 values); optical permittivity −6 to −3% (3 values).", "Most alloys' measured values are films' or resonators', and laboratories differ by up to about half, so that error may not all be the method's. Strained films, GaN's piezoelectric constants and hosts other than AlN, GaN and ZnO weren't checked against measurements.", "Against denser k-meshes, in three alloys, the semilocal permittivities, stiffnesses and e33 moved by 0.2% at most, and the shears' e by under 2%.", "In 8 polar cells VASP, along our DFT code's patterns of shifts, differed on average by 12.6% in the ions' part of ε33, 1.2% in e33 and 0.3% in C33.", "In 12 nitride alloys, the standard deviation between two or three quasi-random arrangements was 0 to 8% in e33, 1 to 12% in d33f and 0 to 5% in ε33."], "phases": {"wurtzite": {"static_permittivity_33": {"r²SCAN+rVV10": 10.52, "r²SCAN": 10.56, "PBEsol": 11.13, "LDA": 10.87, "HSE06": 10.41}, "static_permittivity_11": {"r²SCAN+rVV10": 8.3, "r²SCAN": 8.32, "PBEsol": 8.85, "LDA": 8.64, "HSE06": 8.22}, "optical_permittivity_33": {"r²SCAN+rVV10": 4.59, "r²SCAN": 4.58, "PBEsol": 5.02, "LDA": 4.91, "HSE06": 4.48}, "optical_permittivity_11": {"r²SCAN+rVV10": 4.42, "r²SCAN": 4.41, "PBEsol": 4.82, "LDA": 4.72, "HSE06": 4.32}, "e33_C_per_m2": {"r²SCAN+rVV10": 1.55, "r²SCAN": 1.51, "PBEsol": 1.6, "LDA": 1.67, "HSE06": 1.55}, "e31_C_per_m2": {"r²SCAN+rVV10": -0.56, "r²SCAN": -0.54, "PBEsol": -0.59, "LDA": -0.61, "HSE06": -0.56}, "e15_C_per_m2": {"r²SCAN+rVV10": -0.37, "r²SCAN": -0.35, "PBEsol": -0.39, "LDA": -0.42, "HSE06": -0.37}, "d33_pm_per_V": {"r²SCAN+rVV10": 6.0, "r²SCAN": 5.8, "PBEsol": 6.9, "LDA": 6.9, "HSE06": 6.1}, "d31_pm_per_V": {"r²SCAN+rVV10": -2.4, "r²SCAN": -2.3, "PBEsol": -2.8, "LDA": -2.8, "HSE06": -2.5}, "d15_pm_per_V": {"r²SCAN+rVV10": -3.5, "r²SCAN": -3.3, "PBEsol": -4.0, "LDA": -4.1, "HSE06": -3.4}, "d33f_pm_per_V": {"r²SCAN+rVV10": 4.5, "r²SCAN": 4.38, "PBEsol": 5.01, "LDA": 4.99, "HSE06": 4.53}, "e31f_C_per_m2": {"r²SCAN+rVV10": -1.04, "r²SCAN": -1.0, "PBEsol": -1.12, "LDA": -1.17, "HSE06": -1.06}, "thickness_coupling_kt2_percent": {"r²SCAN+rVV10": 7.0, "r²SCAN": 6.6, "PBEsol": 7.5, "LDA": 8.0, "HSE06": 7.1}, "C33_GPa": {"r²SCAN+rVV10": 345, "r²SCAN": 344, "PBEsol": 319, "LDA": 335, "HSE06": 343}, "C11_GPa": {"r²SCAN+rVV10": 363, "r²SCAN": 361, "PBEsol": 337, "LDA": 353, "HSE06": 363}, "C12_GPa": {"r²SCAN+rVV10": 134, "r²SCAN": 132, "PBEsol": 130, "LDA": 137, "HSE06": 134}, "C13_GPa": {"r²SCAN+rVV10": 108, "r²SCAN": 106, "PBEsol": 107, "LDA": 113, "HSE06": 110}, "C44_GPa": {"r²SCAN+rVV10": 107, "r²SCAN": 108, "PBEsol": 98, "LDA": 101, "HSE06": 108}, "sound_speed_along_c_km_per_s": {"r²SCAN+rVV10": 10.13, "r²SCAN": 10.11, "PBEsol": 9.81, "LDA": 9.94, "HSE06": 10.11}, "gap_eV": {"r²SCAN+rVV10": 3.28, "r²SCAN": 3.29, "PBEsol": 2.68, "LDA": 2.87, "HSE06": 4.16}, "lattice_constants_A": {"r²SCAN+rVV10": [3.154, 5.046], "r²SCAN": [3.159, 5.053], "PBEsol": [3.163, 5.054], "LDA": [3.137, 5.014], "HSE06": [3.155, 5.041]}, "what_explains_them_in_r²SCAN+rVV10": {"c_over_a": 1.6, "mean_u": 0.3825, "least_and_most_buckling_of_a_column_A": [0.31, 0.68], "volume_per_cation_site_A3": 21.74, "density_g_per_cm3": 3.616, "by_element": {"Al": {"coordination": 4.0, "bond_A": 1.898, "bader_charge_e": 2.5, "born_charge_11_33_e": [2.55, 2.7], "shift_against_N_pm_per_MV_per_cm": 0.26, "shift_against_N_pm_per_percent_of_strain": 0.9}, "Sr": {"coordination": 4.0, "bond_A": 2.344, "bader_charge_e": 1.4, "born_charge_11_33_e": [2.31, 2.29], "shift_against_N_pm_per_MV_per_cm": -0.06, "shift_against_N_pm_per_percent_of_strain": 1.99}, "Sn": {"coordination": 4.0, "bond_A": 2.044, "bader_charge_e": 2.05, "born_charge_11_33_e": [3.18, 3.51], "shift_against_N_pm_per_MV_per_cm": 0.32, "shift_against_N_pm_per_percent_of_strain": 1.71}, "N": {"coordination": 3.8, "bond_A": 1.903, "bader_charge_e": -2.43, "born_charge_11_33_e": [-2.56, -2.71]}}, "largest_shear_stress_that_the_held_shape_leaves_GPa": 0.4, "effective_polar_frequency_11_33_per_cm": [638, 547], "ions'_part_of_the_permittivity_33": {"linear": 5.92, "between fields of ±1 MV/cm": 5.92}, "with_the_ions_clamped": {"e33_C_per_m2": -0.44, "C33_GPa": 443}, "ions'_part_of_e33_C_per_m2": {"linear": 1.99, "between strains of ±0.5%": 1.99}}}}, "changes": {"from": "AlN, stress-free", "the wurtzite phase's static permittivity along c": {"r²SCAN+rVV10": 1.37, "r²SCAN": 1.39, "PBEsol": 1.34, "LDA": 1.34, "HSE06": 1.26, "methods_agree_on_the_sign": "yes"}, "the wurtzite phase's e33, in C/m²": {"r²SCAN+rVV10": 0.04, "r²SCAN": 0.05, "PBEsol": 0.01, "LDA": 0.03, "HSE06": 0.02, "methods_agree_on_the_sign": "too close to tell"}, "the wurtzite phase's d33 with its plane clamped, in pm/V": {"r²SCAN+rVV10": 0.58, "r²SCAN": 0.57, "PBEsol": 0.53, "LDA": 0.56, "HSE06": 0.51, "methods_agree_on_the_sign": "yes"}, "the wurtzite phase's thickness coupling kt², in %": {"r²SCAN+rVV10": 0.2, "r²SCAN": 0.2, "PBEsol": -0.1, "LDA": 0.1, "HSE06": 0.0, "methods_agree_on_the_sign": "too close to tell"}, "the wurtzite phase's C33, in GPa": {"r²SCAN+rVV10": -39, "r²SCAN": -40, "PBEsol": -35, "LDA": -36, "HSE06": -38, "methods_agree_on_the_sign": "yes"}}, "r²SCAN+rVV10_structure_of_the_wurtzite_phase": {"cell_A": [[9.463, 0.0, 0.0], [0.0, 10.927, 0.0], [0.0, 0.0, 10.091]], "fractional_positions": {"Al": "0.9974 0.0026 0.0012; 0.1643 0.2518 0.9985; 0.0003 0.1674 0.2488; 0.1599 0.4153 0.2466; 0.9973 0.9983 0.4980; 0.1623 0.2540 0.4980; 0.9992 0.1672 0.7481; 0.1601 0.4177 0.7526; 0.9981 0.5004 0.9989; 0.1635 0.7487 0.0012; 0.0038 0.6660 0.2516; 0.1616 0.9166 0.2451; 0.9918 0.5000 0.5039; 0.1575 0.7529 0.5001; 0.0006 0.6653 0.7495; 0.1593 0.9153 0.7620; 0.3319 0.9995 0.9899; 0.5017 0.2467 0.0111; 0.3294 0.1717 0.2440; 0.5018 0.4121 0.2331; 0.5026 0.2461 0.4897; 0.3316 0.1599 0.7582; 0.3296 0.5025 0.0113; 0.4989 0.7489 0.9944; 0.3275 0.6725 0.2485; 0.5021 0.9205 0.2436; 0.5064 0.7529 0.5051; 0.3263 0.6737 0.7513; 0.5025 0.9147 0.7612; 0.6695 0.0007 0.9995; 0.8324 0.2490 0.9971; 0.6707 0.1634 0.2498; 0.8391 0.4117 0.2513; 0.6726 0.9951 0.4977; 0.8332 0.2467 0.4995; 0.6646 0.1561 0.7436; 0.8374 0.4168 0.7496; 0.6713 0.4998 0.0055; 0.8370 0.7530 0.9941; 0.8374 0.9225 0.2514; 0.6794 0.4986 0.5029; 0.8385 0.7534 0.5057; 0.6737 0.6693 0.7496; 0.8368 0.9179 0.7499", "Sr": "0.3369 0.0064 0.5064; 0.5012 0.4062 0.7577", "Sn": "0.3311 0.5002 0.4910; 0.6679 0.6722 0.2523", "N": "0.9982 0.0046 0.1880; 0.1613 0.2526 0.1848; 0.9999 0.1656 0.4401; 0.1471 0.4167 0.4344; 0.0010 0.0021 0.6900; 0.1678 0.2504 0.6909; 0.9994 0.1676 0.9376; 0.1665 0.4189 0.9427; 0.9976 0.5016 0.1882; 0.1641 0.7485 0.1880; 0.9960 0.6623 0.4416; 0.1378 0.9038 0.4266; 0.9994 0.4989 0.6920; 0.1615 0.7550 0.6908; 0.9995 0.6654 0.9390; 0.1585 0.9139 0.9507; 0.3314 0.0015 0.1911; 0.5048 0.2428 0.1954; 0.3282 0.2056 0.4218; 0.5178 0.4163 0.4369; 0.3293 0.9918 0.7420; 0.4946 0.2082 0.6697; 0.3340 0.1729 0.9470; 0.4992 0.4181 0.9921; 0.3281 0.5032 0.2038; 0.4889 0.7532 0.1818; 0.3342 0.6826 0.4369; 0.5322 0.9003 0.4239; 0.3038 0.5161 0.6893; 0.5001 0.7493 0.6948; 0.3311 0.6665 0.9414; 0.5059 0.9146 0.9487; 0.6715 0.0000 0.1866; 0.8340 0.2490 0.1878; 0.6712 0.1618 0.4372; 0.8360 0.4115 0.4387; 0.6689 0.9908 0.6896; 0.8301 0.2489 0.6898; 0.6646 0.1672 0.9365; 0.8326 0.4155 0.9400; 0.6756 0.4942 0.1936; 0.8463 0.7578 0.1854; 0.6719 0.6651 0.4540; 0.8355 0.9154 0.4401; 0.6960 0.5141 0.6831; 0.8387 0.7540 0.6937; 0.6688 0.6661 0.9435; 0.8344 0.9185 0.9388"}}, "run_times": ["one phase's search with PET-MAD, and its r²SCAN+rVV10 relaxations in our DFT code, 2 runs (96 atoms): 161 to 198 s each on 8 vCPUs (Intel Xeon).", "r²SCAN+rVV10 relaxations and responses to fields and strains, for 1 phase, in our DFT code (96 atoms): 520 s on 16 vCPUs (AMD EPYC).", "the phases relaxed again in r²SCAN, in our DFT code, with steps from PET-MAD (96 atoms): 43 s on 8 vCPUs (Intel Xeon).", "r²SCAN relaxations and responses to fields and strains, for 1 phase, in our DFT code (96 atoms): 1,158 s on 16 vCPUs (Intel Xeon).", "the phases relaxed again in PBEsol, in our DFT code, with steps from PET-MAD (96 atoms): 34 s on 8 vCPUs (Intel Xeon).", "PBEsol relaxations and responses to fields and strains, for 1 phase, in our DFT code (96 atoms): 436 s on 16 vCPUs (Intel Xeon).", "the phases relaxed again in LDA, in our DFT code, with steps from PET-MAD (96 atoms): 74 s on 8 vCPUs (Intel Xeon).", "LDA relaxations and responses to fields and strains, for 1 phase, in our DFT code (96 atoms): 260 s on 16 vCPUs (Intel Xeon).", "HSE06 relaxations and responses to fields and strains, for 1 phase, in our DFT code (96 atoms): 3,385 s on 16 vCPUs (AMD EPYC)."]}